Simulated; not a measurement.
{"title": "Cl* + H* → HCl(g), at the two atoms of one dimer (Si–Cl and Si–H) on Si(001)-2×1, with one Ge atom in the nearest like top site that isn't bonded to the site", "sort": "recombinative desorption", "process": "epitaxy on Si from the vapour, or its doping, pretreatment or contamination", "equation": "Cl* + H* → HCl(g)", "surface": "Si(001)-2×1, with one Ge atom in the nearest like top site that isn't bonded to the site: rows of dimers, eight to a cell. It is clean but for the reacting site. The site is the two atoms of one dimer (Si and Si), of which the first bears Cl and the second H. In the equation, * marks a group on the surface.", "series": [{"series": "recombinative desorption, as a guest atom changes (reaction: Cl* + H* → HCl(g); crystal: Si; face: (001)-2×1; cover of the other sites: none; at the two atoms of one dimer (Si–Cl and Si–H))", "what_changes": "a guest atom", "here": "with one Ge atom in the nearest like top site that isn't bonded to the site"}, {"series": "recombinative desorption, as the reaction changes (crystal: Si; face: (001)-2×1; cover of the other sites: none; site: the two atoms of one dimer; a guest atom: with one Ge atom in the nearest like top site that isn't bonded to the site)", "what_changes": "the reaction", "here": "Cl* + H* → HCl(g), at the two atoms of one dimer (Si–Cl and Si–H)"}, {"series": "recombinative desorption, as the cover of the other sites changes (reaction: Cl* + H* → HCl(g); crystal: Si; face: (001)-2×1; a guest atom: with one Ge atom in the nearest like top site that isn't bonded to the site; at the two atoms of one dimer (Si–Cl and Si–H))", "what_changes": "the cover of the other sites", "here": "none"}, {"series": "recombinative desorption, as the site changes (reaction: Cl* + H* → HCl(g); crystal: Si; face: (001)-2×1; cover of the other sites: none; a guest atom: with one Ge atom in the nearest like top site that isn't bonded to the site)", "what_changes": "the site", "here": "at the two atoms of one dimer (Si–Cl and Si–H)"}], "method": {"slab": "The slab has 7 atomic layers, and was built at the bulk's r²SCAN+rVV10 lattice constants. Its lowest two layers are held, as is the underside's ending of H. The top's reconstruction and cover were chosen, and weren't tested against others. For this record DFT relaxed all but the 64 held atoms of the slab's 146 (GeSi₁₁₁H₃₃Cl), in a periodic cell of 15.37 by 15.37 Å at 90° (2.36 nm²) that is 25 Å high.", "dft": "Plane-wave PAW DFT in our DFT code, with a cutoff of 510 eV (around which the plane waves fade out), the single k-point (0.25, 0.25), Gaussian smearing of 0.02 eV and a dipole correction. Each gas is one molecule in a box, at the same cutoff. Structures were converged on r²SCAN+rVV10's own forces, to 0.03 eV/Å unless a doubt says otherwise, by our optimiser, in which a learned potential only chooses the next point. Each energy is then a single point with a search for lower electronic states, magnetic ones included. The values in HSE06-D3(BJ), rev-vdW-DF2 and RPBE are such single points on r²SCAN+rVV10's structures, and not those methods' own minima or saddles. RPBE has no dispersion term, so can put a state that dispersion binds, as it does a large adsorbed molecule, far too high.", "search": "Paths were searched with the potential PET-MAD (PET-MAD-S 1.6, learned from r²SCAN without spin), with D3(BJ) added. From 3 choices of reacting atoms it relaxed 283 poses with the bonds half made, tried to climb from 4 of them to saddles, and drove the bonds from 30 other starts, and found 30 paths, repeats included. 2 of the lowest paths were then tried in DFT. The record gives one that runs downhill from the gas if there is one, and otherwise the lowest, preferring those without side reactions. A lower path, or another reaction altogether, may exist.", "zero_point_terms": "They are harmonic, from the vibrations of 8 atoms at and around the reacting bonds, with all the others held. Each is for r²SCAN+rVV10's own states, and needn't suit a method whose value is between others."}, "known_errors": ["This sort of step missed our check against measurements. Against 6 measured barriers to the desorption of H₂ from Si, Ge and diamond, and of HCl and HBr from Ge, with zero-point terms added and the lowest of our mechanisms for each, r²SCAN+rVV10 was off by 0.33 eV on average (15% of their mean size), and too high in 4. On the same structures the error was 0.34 eV (15%) in HSE06-D3(BJ), 0.43 eV (19%) in rev-vdW-DF2, 0.49 eV (21%) in RPBE. Of 8 differences over 0.3 eV between those cases, r²SCAN+rVV10 had the right sign in 8, and was off by 0.63 eV (39%) on average. Most of the references rest on desorption peaks with an assumed prefactor, and are uncertain by about 15%. The largest misses, on diamond, are each for one mechanism. ", "In 94 random steps of this kind, a second search with two to four times the tries found a path more than 0.1 eV lower, or one with no barrier, in 6, where barriers averaged 1.0 eV. Six slower ones hadn't ended, and neither search can find a mechanism that wasn't among its routes.", "On our structures, mostly of non-metals, VASP's single points repeated 133 of r²SCAN+rVV10's barriers to 0.008 eV on average (1% of their mean size), and 159 reaction energies to 0.012 eV (1%). A finer k-mesh moved such values by under 0.01 eV on average (under 1%), and by 0.17 eV at most.", "Energies are electronic ones, extrapolated to no smearing, with no zero-point, thermal or entropy terms and no spin–orbit coupling. They hold for this slab and coverage, and the slab's size wasn't varied for this case."], "doubts": ["Some of these results are doubtful; see the notes after them."], "reacting_bonds": {"site_and_mechanism": "the two groups join and leave", "bonds_to_form": ["Cl146–H145"], "bonds_to_break": ["Si12–H145"], "pairs_that_the_search_drew_together": ["Si11–H145"], "bonds_free_to_break_or_stay": ["Si11–Cl146"]}, "outcome": "No saddle was found. The atoms were dragged into the product's bonding, and fell out of it when they were let go. So as far as it was followed, the step needs only the rise to the products apart. The rest of the way to the gas wasn't calculated.", "values": [{"quantity": "rise with no saddle", "definition": "The energy of the products apart less that of the surface before the step. r²SCAN+rVV10 found no saddle on the way. The other methods didn't test for one.", "eV": {"r²SCAN+rVV10": 2.9, "HSE06-D3(BJ)": 2.83, "rev-vdW-DF2": 2.64, "RPBE": 2.29}, "agreement": "The slab's 3 methods with dispersion span 0.26 eV, or 9% of r²SCAN+rVV10's value.", "zero_point_term_to_add_eV": {"r²SCAN+rVV10": -0.08}}, {"quantity": "reaction energy", "definition": "The energy of the products apart less that of the surface before the step. It's negative where the step releases energy. The surface after is the lowest of 3 relaxed forms.", "eV": {"r²SCAN+rVV10": 2.9, "HSE06-D3(BJ)": 2.83, "rev-vdW-DF2": 2.64, "RPBE": 2.29}, "agreement": "The slab's 3 methods with dispersion agree on the sign, and span 0.26 eV, or 9% of r²SCAN+rVV10's value. RPBE, without dispersion, has the same sign as r²SCAN+rVV10.", "zero_point_term_to_add_eV": {"r²SCAN+rVV10": -0.08}}], "notes": ["HSE06-D3(BJ)'s values are less sure, since the program warned of the surface before the step and the surface after the step (dispersion reference change)."], "states": {"about": "All of these are r²SCAN+rVV10's, unless a key names another method. An atom's number is its place in the cell, and a bonded neighbour is any atom within about 1.3 times the sum of the covalent radii, which at a saddle can be a mere contact. Energies count from the surface before the step, with any arriving gas far away. Stiff vibrations are the harmonic ones above 1300 cm⁻¹, of the atoms around the reacting bonds alone. Bader's charges are left out where their basins were doubtful, and on a slab with covalent bonds between like atoms, where their signs can mislead. Löwdin's are on another scale, and are too positive by the electrons that their orbitals miss, as their mean shows. A slab's gap and edges are those of the whole thin slab at its k-points, surface states and underside included, so they aren't the material's own. Those points omit Γ, so they can overstate even the slab's gap, and serve only to compare states. Where a molecule has no bound empty level, its LUMO is a state of its box. The dipole is the whole cell's, and is positive where its positive end is on top.", "in_order": [{"state": "the surface before the step", "is": "a minimum", "energy_eV": 0.0, "lengths_Å": {"Cl146–H145": 3.72, "Si12–H145": 1.49, "Si11–H145": 3.28, "Si11–Cl146": 2.08}, "stiff_vibrations_per_cm": [2174], "bonded_neighbours_Å": {"Si11": "Cl146 2.08, Si23 2.35, Si27 2.36, Si12 2.41", "Si12": "H145 1.49, Si28 2.36, Si24 2.36, Si11 2.41", "H145": "Si12 1.49", "Cl146": "Si11 2.08"}, "loewdin_charges_e": {"Si11": 0.37, "Si12": 0.17, "H145": -0.03, "Cl146": -0.23, "mean of all atoms": 0.04}, "gap_eV": {"r²SCAN+rVV10": 0.64, "HSE06-D3(BJ)": 1.02}, "band_edges_from_the_vacuum_eV": {"r²SCAN+rVV10": {"highest_filled": -5.39, "lowest_empty": -4.75}, "HSE06-D3(BJ)": {"highest_filled": -5.56, "lowest_empty": -4.54}}, "dipole_e_Å": -0.36}, {"state": "the path's start", "is": "a minimum", "energy_eV": 0.0, "lengths_Å": {"Cl146–H145": 3.71, "Si12–H145": 1.49, "Si11–H145": 3.28, "Si11–Cl146": 2.08}}, {"state": "the path's end", "is": "no minimum, but the point to which the atoms were dragged", "energy_eV": 2.76, "lengths_Å": {"Cl146–H145": 1.28, "Si12–H145": 3.39, "Si11–H145": 3.91, "Si11–Cl146": 4.15}}, {"state": "the surface after the step", "is": "a minimum", "bonded_neighbours_Å": {"Si11": "Si23 2.32, Si27 2.33, Si12 2.34", "Si12": "Si11 2.34, Si28 2.39, Si24 2.39"}, "loewdin_charges_e": {"Si11": 0.24, "Si12": -0.13, "mean of all atoms": 0.04}, "gap_eV": {"r²SCAN+rVV10": 0.59, "HSE06-D3(BJ)": 0.97}, "band_edges_from_the_vacuum_eV": {"r²SCAN+rVV10": {"highest_filled": -5.34, "lowest_empty": -4.74}, "HSE06-D3(BJ)": {"highest_filled": -5.5, "lowest_empty": -4.53}}, "dipole_e_Å": -0.3}, {"state": "the leaving gas", "is": "a molecule of HCl", "lengths_Å": {"Cl146–H145": 1.28}, "stiff_vibrations_per_cm": [2971], "bonded_neighbours_Å": {"H145": "Cl146 1.28", "Cl146": "H145 1.28"}, "loewdin_charges_e": {"H145": 0.28, "Cl146": -0.19, "mean of all atoms": 0.05}, "homo_lumo_gap_eV": {"r²SCAN+rVV10": 7.77, "HSE06-D3(BJ)": 8.29}}]}, "structures": {"about": "Positions in Å of the reacting groups and the atoms that hold them, with the vacuum along +z. The slab is periodic in its plane, so two bonded atoms may be printed a cell apart. The minima and saddles are r²SCAN+rVV10's.", "the path's start": "Si11 8.34 7.68 14.94; Si12 10.75 7.68 14.99; Si23 7.79 5.70 13.80; Si24 11.43 5.79 13.75; Si27 7.80 9.67 13.79; Si28 11.43 9.57 13.76; H145 11.28 7.68 16.39; Cl146 7.60 7.68 16.88", "the surface after the step": "Si11 8.67 7.69 14.52; Si12 10.90 7.68 15.25; Si23 7.78 5.66 13.81; Si24 11.44 5.86 13.80; Si27 7.79 9.72 13.80; Si28 11.42 9.50 13.80"}, "notes_on_the_results": {"doubts": ["Another proposed path, which might be lower, came to nothing in DFT. It reacted in another way first."]}, "run_times": ["relaxations with the learned potential PET-MAD and D3(BJ) (146 atoms): 122 s on 8 vCPUs (AMD EPYC).", "r²SCAN+rVV10 relaxation in our DFT code, with the learned potential PET-MAD choosing the steps, 15 runs (144 to 146 atoms): 58 to 625 s each on 16 vCPUs (AMD EPYC, Intel Xeon).", "r²SCAN+rVV10 single point in our DFT code, with a search for lower electronic states, 17 runs (144 to 146 atoms): 114 to 697 s each on 16 vCPUs (AMD EPYC, Intel Xeon).", "search for the step's paths with the learned potential PET-MAD and D3(BJ), 2 runs (146 atoms): 3,343 to 4,649 s each on 16 vCPUs (AMD EPYC).", "r²SCAN+rVV10 search for saddles and their ends in our DFT code, with the learned potential PET-MAD choosing the steps, 2 runs (146 atoms): 9,543 to 28,136 s each on 16 vCPUs (AMD EPYC, Intel Xeon).", "search for the lowest product with the learned potential PET-MAD and D3(BJ) (146 atoms): 134 s on 16 vCPUs (AMD EPYC).", "r²SCAN+rVV10 relaxation of a molecule in our DFT code, with the learned potential PET-MAD choosing the steps, 2 runs (2 atoms): 16 to 23 s each on 8 vCPUs (AMD EPYC, Intel Xeon).", "r²SCAN+rVV10 single point of a molecule in our DFT code, with a search for lower electronic states, 2 runs (2 atoms): 21 to 24 s each on 8 vCPUs (AMD EPYC, Intel Xeon).", "rev-vdW-DF2 single point of a molecule in our DFT code, with a search for lower electronic states, 2 runs (2 atoms): 19 to 20 s each on 8 vCPUs (AMD EPYC, Intel Xeon).", "RPBE single point of a molecule in our DFT code, with a search for lower electronic states, 2 runs (2 atoms): 12 to 19 s each on 8 vCPUs (Intel Xeon).", "HSE06-D3(BJ) single point of a molecule in our DFT code, with a search for lower electronic states, 2 runs (2 atoms): 17 to 19 s each on 8 vCPUs (AMD EPYC, Intel Xeon).", "rev-vdW-DF2 single point in our DFT code, with a search for lower electronic states, 4 runs (144 to 146 atoms): 90 to 148 s each on 16 vCPUs (AMD EPYC, Intel Xeon).", "RPBE single point in our DFT code, with a search for lower electronic states, 4 runs (144 to 146 atoms): 71 to 109 s each on 16 vCPUs (AMD EPYC, Intel Xeon).", "HSE06-D3(BJ) single point in our DFT code, with a search for lower electronic states, 3 runs (144 to 146 atoms): 18 to 26 s each on one H200.", "HSE06-D3(BJ) single point in our DFT code, with a search for lower electronic states (144 atoms): 824 s on 16 vCPUs (Intel Xeon).", "r²SCAN+rVV10 force constants by finite differences in our DFT code, 4 runs (144 to 146 atoms): 339 to 764 s each on 16 vCPUs (AMD EPYC).", "r²SCAN+rVV10 force constants by finite differences in our DFT code, 2 runs (2 atoms): 41 to 59 s each on 8 vCPUs (Intel Xeon)."]}